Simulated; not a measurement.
{"formula": "NbFeSb", "space_group": "F-43m", "property": "relaxed structure and ground state", "method": {"name": "r²SCAN+rVV10", "program": "dft", "spin_orbit_shift_from": {"band gap": "r²SCAN+rVV10+SOC", "formation energy": "r²SCAN+rVV10+SOC"}, "in_general": "The crystal is relaxed with density functional theory in a plane-wave PAW code, using r²SCAN+rVV10, with spin. That is r²SCAN, a meta-GGA functional, with the nonlocal rVV10 term for dispersion forces. DFT starts from a learned potential's guess (PET-MAD or PET-OMat) where that lies near the starting structure, and from the starting structure too where the guess goes far. A few collinear magnetic orders are tried wherever a moment survives, and the relaxation keeps the starting symmetry unless such an order lowers it. All this is at 0 K, for perfectly ordered crystals, without zero-point energy, spin–orbit coupling or a Hubbard U.", "caveats": ["r²SCAN puts the magnetic metals Cr, Fe and Co too low in energy beside many of their compounds, so one that has been made can seem unstable, most of all where that element is among its competing phases. In our tests, the formation energies of CoSb, Co₂P, Zr₂Co, HfCo₂, FeGe, FeSi and Cr₃Si lay about 0.1 to 0.2 eV per atom above measured ones, but those of Pt's alloys with Cr or Fe (CrPt₃, FePt, FePt₃ and Fe₃Pt) lay about as far below."]}, "notes": ["r²SCAN puts the magnetic metals Cr, Fe and Co too low in energy beside many of their compounds, so one that has been made can seem unstable, most of all where that element is among its competing phases. In our tests, the formation energies of CoSb, Co₂P, Zr₂Co, HfCo₂, FeGe, FeSi and Cr₃Si lay about 0.1 to 0.2 eV per atom above measured ones, but those of Pt's alloys with Cr or Fe (CrPt₃, FePt, FePt₃ and Fe₃Pt) lay about as far below."], "structure": {"cell": {"a": 5.908}, "sites": [["Nb", "4a", 0, 0, 0], ["Fe", "4c", 0.25, 0.25, 0.25], ["Sb", "4b", 0.5, 0.5, 0.5]], "relaxed_in": "r²SCAN+rVV10", "starting_structure": "a calculated one from the Materials Project", "before_relaxation": {"space_group": "F-43m", "cell": {"a": 5.941}, "sites": [["Nb", "4a", 0, 0, 0], ["Fe", "4c", 0.25, 0.25, 0.25], ["Sb", "4b", 0.5, 0.5, 0.5]]}}, "values": {"volume_Å3_per_atom": 17.19, "density_g_per_cm3": 8.71, "formation_energy_eV_per_atom": -0.271, "cohesive_energy_eV_per_atom": 5.1, "band_gap_eV": 0.75, "least_direct_gap_eV": 1.41, "formation_energy_with_spin_orbit_eV_per_atom": -0.269, "band_gap_with_spin_orbit_eV": 0.74, "magnetic_order": "none"}, "notes_on_the_results": {"notes": ["Relaxed NbFeSb: space group F-43m, 3 atoms in the primitive cell, 17.19 Å³ per atom, 8.71 g/cm³", "Neighbours: Nb has 4 Fe at 2.56 Å and 6 Sb at 2.95 Å. Fe has 4 Sb at 2.56 Å and 4 Nb at 2.56 Å. Sb has 4 Fe at 2.56 Å and 6 Nb at 2.95 Å.", "Formation energy: −0.271 eV per atom, from bcc Nb (space group Im-3m), ferromagnetic bcc Fe (space group Im-3m) and rhombohedral Sb (space group R-3m).", "Magnetism: no moments survive from a start with parallel spins.", "Band gap (r²SCAN+rVV10): 0.75 eV, indirect, from L to X. The least direct gap is 1.41 eV, at X.", "Band gap in r²SCAN+rVV10, with spin–orbit coupling: 0.74 eV, against 0.75 eV without it. With it the least direct gap is 1.41 eV.", "In r²SCAN+rVV10 the coupling raises the formation energy by 0.002 eV per atom, to −0.269."]}, "run_times": {"this_calculation": ["r²SCAN+rVV10 single point, 4 runs (3 atoms): from 4 s (6×6×6 k-mesh) to 7 s (6×6×6 k-mesh, spin-polarised) on 4 vCPUs, summing to 22 s.", "r²SCAN+rVV10 relaxation (3 atoms, 7×7×7 k-mesh, 5 steps): 7 s on 4 vCPUs (AMD EPYC).", "r²SCAN+rVV10 single point with band energies, 2 runs (3 atoms, 432 k-points): 4 s (bands at 20 k-points) and 7 s (bands at 98 k-points) on 4 vCPUs (AMD EPYC).", "r²SCAN+rVV10+SOC single point with band energies (3 atoms, 6×6×6 k-mesh, bands at 9 k-points): 6 s on 4 vCPUs (AMD EPYC).", "Together these used 3.1 vCPU-minutes."]}}